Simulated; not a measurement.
{"formula": "PuTa4O11", "space_group": "P6_322", "property": "electric field gradients and quadrupole couplings", "method": {"name": "r²SCAN+U (U = 1 eV on Pu)", "program": "dft", "known_error": "In our tests on 74 crystals, none a known magnet or with a U, 83 quadrupole couplings lay typically 10% from the measured ones, but small ones can be far off, and in four salts with nearly degenerate d orbitals Fe's Mössbauer splittings were mostly 1.6 to 3 times too large."}, "notes": ["The gradients are for atoms at rest. Vzz is the tensor's principal value of largest size. A coupling is the size of eQVzz/h, for the isotope's tabulated quadrupole moment Q (Stone, IAEA, INDC(NDS)-0833, 2021). A site's number counts its element's sites in the structure's order.", "Spin–orbit coupling is left out, which can move the gradients at and beside Pu and Ta. In our tests it moved some heavy elements' by next to nothing, and Bi's in Bi₂Se₃ by over half.", "The remaining notes are on the crystal's structure and ground state.", "r²SCAN+U can choose the wrong magnetic order, or give one to a crystal that really has none."], "caution": "Some of these results are doubtful; see the notes after them.", "structure": {"cell": {"a": 6.251, "c": 12.36}, "sites": [["Pu", "2c", "1/3", "2/3", 0.25], ["Ta", "2d", "1/3", "2/3", 0.75], ["Ta", "6g", 0.6443, 0, 0], ["O", "4f", "1/3", "2/3", 0.0356], ["O", "6g", 0.2449, 0, 0], ["O", "12i", 0.0543, 0.4318, 0.6564]], "relaxed_in": "r²SCAN+U (U = 1 eV on Pu)", "starting_structure": "a guess, made by putting other elements into another crystal's structure, and relaxing or resizing it with learned potentials"}, "values": {"sites": {"Pu": {"Vzz_1e21_V_per_m2": null}, "Ta1": {"Vzz_1e21_V_per_m2": -7.34, "asymmetry": 0.13, "isotope": "181Ta", "quadrupole_coupling_size_MHz": 563, "highest_NQR_line_MHz": 120}, "Ta2": {"Vzz_1e21_V_per_m2": 28.0, "asymmetry": 0.38, "isotope": "181Ta", "quadrupole_coupling_size_MHz": 2145, "highest_NQR_line_MHz": 453}, "O1": {"Vzz_1e21_V_per_m2": -0.88, "asymmetry": 0.44, "Vzz_axis": "along c", "isotope": "17O", "quadrupole_coupling_size_MHz": 0.543, "highest_NQR_line_MHz": 0.157}, "O2": {"Vzz_1e21_V_per_m2": 2.84, "asymmetry": 0.01, "isotope": "17O", "quadrupole_coupling_size_MHz": 1.76, "highest_NQR_line_MHz": 0.528}, "O3": {"Vzz_1e21_V_per_m2": -2.26, "asymmetry": 0.3, "isotope": "17O", "quadrupole_coupling_size_MHz": 1.4, "highest_NQR_line_MHz": 0.413}}}, "ground_state": {"method": "r²SCAN+U", "program": "dft", "energy_above_hull_meV_per_atom": 9, "magnetic_order": "ferromagnetic"}, "notes_on_the_results": {"notes": ["In 10²¹ V/m², Vzz comes out as −9.32 (asymmetry 0.86) at Pu. That isn't given as a value, since the f shell may be partly filled, and this calculation can't be relied on for which of its orbitals are filled.", "By Löwdin's projections, O1's p orbital along the axis of Vzz holds 1.69 electrons, and the two across it 1.65 each on average; O2's p orbital along the axis of Vzz holds 1.58 electrons, and the two across it 1.68 each on average; O3's p orbital along the axis of Vzz holds 1.69 electrons, and the two across it 1.63 each on average. These counts move charge from anions to cations, so they compare only between sites with like neighbours, and to about 0.03 electron. In our tests an imbalance of under 0.2 electron followed the gradient poorly.", "At Ta1 and Ta2, a coarser mesh of k-points may change the gradient by up to a quarter, or by 0.04 × 10²¹ V/m² where it is small.", "The gradients are those of the magnetic state, whose order, uneven filling of the orbitals or slight distortion can give a site a gradient or an asymmetry that the structure's symmetry forbids. Where it makes a site's atoms differ, the largest is given. Vzz runs from +2.49 to +2.84 at O2, from −2.26 to −2.06 at O3 and from +25.2 to +28.0 at Ta2. An NQR line leaves out the hyperfine field of that order, which would split it.", "Where the asymmetry is near 1, Vzz's sign and axis say little.", "The remaining notes are on the crystal's structure and ground state.", "The ground state's moments on plutonium are the spins alone, without the orbital moments that spin–orbit coupling brings. The real moments on plutonium, and their order, may be quite different, or they may vanish.", "An order of the f orbitals strains the crystal by up to 0.5% and shifts atoms by up to 0.04 Å, which is averaged out in the structure that is given.", "The electrons with a U may settle in several states, and this is the lowest that a search found in this cell.", "The ground state's Fermi level lies about 0.2 eV above a gap of about 1.1 eV, with 2 electrons between them for every 32 atoms.", "The crystal comes out as a metal with its U, which suits insulators: a U favours moments, and an order of charges or orbitals that would open a gap can be missed."]}, "run_times": {"this_property": ["r²SCAN+U single point with electric field gradients, 2 runs (32 atoms, spin-polarised): 2.0 min (144 k-points) and 4.8 min (288 k-points) on 16 vCPUs (Intel Xeon).", "r²SCAN+U single point (32 atoms, 256 k-points, spin-polarised): 6.2 min on 16 vCPUs (Intel Xeon).", "Together these used 3.5 vCPU-hours."]}}